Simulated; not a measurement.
{"formula": "YMg3Ag2", "space_group": "P6/mmm", "property": "optical response and colour of a metal", "method": {"name": "r²SCAN", "program": "dft", "known_error": "In our tests on 21 metals, its reflectance near 633 nm missed the measured one by 4 percentage points in the median, but by 19 to 28 in copper, TiN and AuAl₂, and in an earlier test by 38 in VN."}, "notes": ["The spectrum is that of independent particles, without local fields or spin–orbit coupling. The free electrons' damping isn't calculated, but taken as 0.1 eV. The transitions between bands are smeared by 0.1 eV, and their lifetimes, which would smooth peaks and dips, are left out.", "A reflectance is a flat surface's at normal incidence, and the colour is that of its mirror reflection in daylight. They and ε are means over polarisations. The film is free-standing and has that mean ε, and the sunlight is AM1.5G. The sphere is far smaller than the wavelength, and a value for a range is a mean over photon energy.", "r²SCAN puts the filled d bands of Ag too high, so any transitions from them begin too low, in a true metal by some tenths of an eV.", "The lowest plasmon is taken as the first energy at which ε₁ rises through zero with an ε₂ under 2, or under 5 if that zero is sharp. The strongest peak of energy loss can lie far higher."], "structure": {"cell": {"a": 5.706, "c": 4.602}, "sites": [["Y", "1a", 0, 0, 0], ["Mg", "3g", 0.5, 0, 0.5], ["Ag", "2c", "1/3", "2/3", 0]], "relaxed_in": "r²SCAN", "starting_structure": "a calculated one from the Alexandria database"}, "values": {"unscreened_plasma_energy_of_free_electrons_eV": 4.39, "least_unscreened_plasma_energy_over_polarisations_eV": 3.73, "polarisation_of_plasmon_and_onset": "along c", "lowest_plasmon_eV": 2.93, "interband_onset_eV": null, "width_of_clear_window_above_plasmon_eV": 0.0, "reflectance_percent": {"450 nm": 60, "550 nm": 59, "633 nm": 61, "650 nm": 62}, "permittivity_at_633_nm": {"ε1": -7.1, "ε2": 13}, "interband_ε2": {"0.5 eV": 142, "0.75 eV": 48, "1 eV": 29, "1.25 eV": 18, "1.5 eV": 14, "2 eV": 13, "3 eV": 6.0, "5 eV": 4.2}, "plasmonic_quality_−ε1/ε2_at_633_nm": 0.54, "colour_CIELAB": {"L*": 81, "a*": -1, "b*": 0, "C*": 1}, "sunlight_absorbed_by_an_opaque_piece_percent": 31, "daylight_through_a_10_nm_film_percent": 31, "width_of_hyperbolic_range_eV": 0.0, "absorption_of_a_small_sphere_in_water_um2_per_um3": {"400 to 700 nm": 24, "700 to 1350 nm": 5.3}, "mean_interband_ε2_from_800_to_2500_nm": 39}, "ground_state": {"method": "r²SCAN", "program": "dft", "energy_above_hull_meV_per_atom": 45, "magnetic_order": "none"}, "notes_on_the_results": {"notes": ["The free electrons' plasma energy is 4.39 eV (3.7 across c and 5.5 along c). The plasmon is given for light polarised along c, where the crystal conducts best. With the transitions between bands, the lowest plasmon lies at 2.93 eV, where that polarisation's ε₁ rises through zero and ε₂, with the free electrons' part, is 4.2. With such a loss a zero counts only if its width is under a fifth of its energy, and this one's width is 0.44 eV. By axis, the lowest plasmons are: none under 8 eV (a zero at 0.27 eV is too damped) across c and 2.93 eV along c.", "Up to 8 eV, the mean ε₂ of the transitions between bands has a local peak of 9.6 at 3.5 eV. For light polarised along c, the ε₂ of the transitions between bands is already over 1 at 0.3 eV, the lowest energy that is looked at, so no onset is given. It is over 1 at the plasmon, so no clear window, in which it would stay under 1, opens there.", "At 633 nm, depending on the polarisation, it reflects 59% across c and 64% along c, a contrast of 4 points by the unrounded values.", "The absorption of a small sphere of it in water has no strong, clear peak between 0.5 and 5 eV, but rises to 124 μm² per μm³ by 5 eV. The sphere's plasmon needs ε₁ near −3.5 and a small ε₂.", "From 2.94 eV to 3.49 eV, ε₁ is negative for one polarisation and positive for another. But to count as hyperbolic it has to be larger in size than ε₂ in both, and no such range is 0.05 eV wide. Within that stretch it comes nearest at 3.16 eV, where ε is −5.3 + 6.5i across c and 4.8 + 6.5i along c."]}, "run_times": {"this_property": ["r²SCAN single point with independent-particle optics (6 atoms, 640 k-points, 84 bands, k·p interpolation between the k-points): 23 s on 4 vCPUs (AMD EPYC)."]}}